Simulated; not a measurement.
{"formula": "ZrSi2", "space_group": "Cmcm", "property": "relaxed structure and ground state", "method": {"name": "LDA", "program": "dft", "in_general": "The crystal is relaxed with density functional theory in a plane-wave PAW code, using LDA, the local density approximation, with spin. DFT starts from a learned potential's guess (PET-MAD or PET-OMat) where that lies near the starting structure, and from the starting structure too where the guess goes far. A few collinear magnetic orders are tried wherever a moment survives, and the relaxation keeps the starting symmetry unless such an order lowers it. All this is at 0 K, for perfectly ordered crystals, without zero-point energy, spin–orbit coupling, a Hubbard U or long-range dispersion forces.", "caveats": ["Its PAW files were made for PBE, and in tests two programs' LDA formation energies typically differed by 0.01 eV per atom, and by 0.02 in oxides."]}, "structure": {"cell": {"a": 3.649, "b": 14.495, "c": 3.634}, "sites": [["Zr", "4c", 0, 0.1048, 0.25], ["Si", "4c", 0, 0.4462, 0.25], ["Si", "4c", 0, 0.7498, 0.25]], "relaxed_in": "LDA", "starting_structure": "a measured one from the Crystallography Open Database", "before_relaxation": {"space_group": "Cmcm", "cell": {"a": 3.706, "b": 14.735, "c": 3.672}, "sites": [["Zr", "4c", 0, 0.1054, 0.25], ["Si", "4c", 0, 0.4478, 0.25], ["Si", "4c", 0, 0.7504, 0.25]]}}, "values": {"volume_Å3_per_atom": 16.02, "density_g_per_cm3": 5.09, "formation_energy_eV_per_atom": -0.755, "band_gap_eV": 0.0, "magnetic_order": "none"}, "measured": ["Measured at an unlisted temperature: a = 3.706 Å, b = 14.735 Å and c = 3.672 Å (Zatorska et al., Journal of Alloys and Compounds 346, 154, 2002; COD 1532424). The relaxed volume is 4.1% smaller. In the measured cell, the relaxed fractional coordinates put every atom within 0.03 Å of its measured place."], "notes_on_the_results": {"notes": ["Relaxed ZrSi₂: space group Cmcm, 6 atoms in the primitive cell, 16.02 Å³ per atom, 5.09 g/cm³", "Neighbours: Zr has 10 Si (4 at 2.68, 4 at 2.78 and 2 at 2.94 Å) and 6 Zr (2 at 3.54, 2 at 3.63 and 2 at 3.65 Å). Si1 has 2 Si at 2.39 Å (99° apart) and 6 Zr (4 at 2.68 and 2 at 2.94 Å). Si2 has 4 Si at 2.58 Å and 4 Zr at 2.78 Å.", "Formation energy: −0.755 eV per atom, from ω-Zr (space group P6/mmm; LDA puts this form 15 meV per atom lower than hcp Zr) and Si (space group Fd-3m).", "Magnetism: no moments. No lower state came from starting with parallel spins.", "Band gap (LDA): none, so it is a metal. Its electrons could fill whole bands, but these overlap the next by at least 1.03 eV. The density of states at the Fermi level, averaged over about 0.1 eV, is 0.21 per eV per atom."]}, "run_times": {"this_calculation": ["LDA single point, 5 runs (6 atoms): from 3 s (320 k-points, light settings) to 9 s (320 k-points, spin-polarised, light settings) on 4 vCPUs, summing to 27 s.", "LDA relaxation (6 atoms, 384 k-points, 6 steps): 22 s on 4 vCPUs (Intel Xeon).", "LDA relaxation (6 atoms, 896 k-points, 4 steps): 13 s on 16 vCPUs (Intel Xeon).", "LDA single point with band energies (6 atoms, 448 k-points, bands at 369 k-points): 9 s on 4 vCPUs (AMD EPYC).", "Together these used 7.3 vCPU-minutes."]}}